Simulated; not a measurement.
{"formula": "PrVO4", "space_group": "I4_1/amd", "property": "electric field gradients and quadrupole couplings", "method": {"name": "r²SCAN", "program": "our DFT code", "known_error": "In our tests on 74 crystals, 83 quadrupole couplings of various elements lay typically 10% from the measured ones, and within 25% four times in five, though small ones can be far off."}, "notes": ["The gradients are for atoms at rest. Vzz is the tensor's principal value of largest size. A coupling is the size of eQVzz/h, for the isotope's tabulated quadrupole moment Q (Stone, IAEA, INDC(NDS)-0833, 2021).", "Any hyperfine field from the 4f moments of Pr is left out.", "The remaining notes are on the crystal's structure and ground state.", "Pr is calculated as trivalent, with its 4f electrons held in the core, so their moment and levels are left out. Its PAW file is pslibrary's, regenerated with an added f projector that was set by agreement with VASP.", "Pr's filled 4f level can really lie above the anions' bands, and narrow the gap greatly.", "The gap in r²SCAN is usually too narrow, unless a real 4f level lies inside it."], "caution": "The crystal's structure or ground state is in some doubt; see the notes after the results.", "values": {"sites": {"Pr": {"Vzz_1e21_V_per_m2": null}, "V": {"Vzz_1e21_V_per_m2": -4.15, "asymmetry": 0.0, "Vzz_axis": "along c", "isotope": "51V", "quadrupole_coupling_size_MHz": 5.22, "highest_NQR_line_MHz": 1.12}, "O": {"Vzz_1e21_V_per_m2": 1.98, "asymmetry": 0.54, "isotope": "17O", "quadrupole_coupling_size_MHz": 1.22, "highest_NQR_line_MHz": 0.349}}}, "structure": {"origin_choice": 2, "cell": {"a": 7.415, "c": 6.479}, "sites": [["Pr", "4a", 0, 0.75, 0.125], ["V", "4b", 0, 0.25, 0.375], ["O", "16h", 0, 0.0717, 0.2075]], "relaxed_in": "r²SCAN", "starting_structure": "a calculated one from the Materials Project"}, "ground_state": {"method": "r²SCAN", "program": "our DFT code", "energy_above_hull_meV_per_atom": 0, "magnetic_order_without_4f_moments": "none"}, "notes_on_the_results": {"notes": ["In 10²¹ V/m², Vzz comes out as +1.34 (asymmetry 0.00) at Pr. That isn't given as a value, since the 4f electrons are frozen as a round shell, which leaves out their own gradient.", "By Löwdin's projections, V's d orbitals hold 3.27 electrons, and dxy + dx²−y² − (dxz + dyz)/2 − dz² is −0.02, with z along the axis of Vzz. These counts move charge from anions to cations, so they compare only between sites with like neighbours, and to about 0.03 electron. A positive imbalance makes Vzz more positive, but uneven p orbitals, which aren't counted, often outweigh it.", "The remaining notes are on the crystal's structure and ground state.", "Learned potentials relaxed some other structures of this formula and put them higher, and DFT didn't calculate them, so one may still be lower."]}, "run_times": {"this_property": ["Our DFT code, r²SCAN single point with electric field gradients (12 atoms, 6×6×6 k-mesh): 8 s on 4 vCPUs (AMD EPYC).", "Our DFT code, r²SCAN single point (12 atoms, 6×6×6 k-mesh): 12 s on 4 vCPUs (AMD EPYC).", "Together these used 80 vCPU-seconds."]}}